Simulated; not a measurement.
{"material": "amorphous Ta₀.₇Zr₀.₃O₂.₃₅ on Ge", "family": "amorphous insulators on silicon, germanium and other cubic channels", "design": {"channel": "Ge", "host": "Ta", "guest": "Zr", "share": 0.3, "nitrogen": 0}, "what": "one periodic stack of amorphous Ta₀.₇Zr₀.₃O₂.₃₅ and Ge(001), with two interfaces", "formula": "Ta26Zr11Ge88O103", "method": "A stack is periodic, with two abrupt interfaces on Ge(001), and has no native oxide, interlayer, hydrogen or fixed charge. The insulator has just enough extra anions to take the electrons of the faces' cut bonds. The insulator was melted and quenched between the faces by the learned potential PET-MAD, with every mass set to 25 u, under restraints that keep the channel whole, its back bonds free of anions, the anions apart and the film unpolarised. Then r²SCAN relaxed it for up to about eight steps at one k-point, with the channel's inner planes held, and lined up the two sides by the potentials at their atoms. The insulator's edges are medians over 6 cells of the glass alone, which PET-MAD quenched and r²SCAN relaxed. They are from PBE0 with 1/ε∞ of exact exchange, in one snapshot of PET-MAD's zero-point and 300 K vibrations. The channel's edges are HSE06's at r²SCAN's lattice, with the valence edge raised as spin–orbit coupling raises r²SCAN's. The code is our DFT code, but for the channel's lattice and spin–orbit shift and the glass's ε∞, which are VASP's.", "check_against_measurements": {"summary": "This method failed its check, against internal photoemission from one group on 12 channels and photoemission from seven groups on silicon. Between channels, a change in the insulator's conduction edge over the channel's valence edge was 0.68 eV off (root mean square), where 0.5 was allowed and predicting no change gives 0.70. A change of insulator was 0.69 eV off for electrons, against 0.64, and 0.87 for holes, against 0.92. Without silica, both were about twice as far off as predicting no change. Against internal photoemission, the conduction edges of insulators other than silica lay 0.5 eV too low on silicon, on average, and 0.5 eV too high on germanium. Barriers for holes were 0.7 eV too high on average, and Al₂O₃'s and HfO₂'s on silicon 0.9 to 2.3 eV too high. Nine of the alloy channels weren't compared, SiGe among them. The channel's gap, which the barrier for electrons subtracts, is unchecked, as are the density, the permittivity and the bonds.", "properties": {}}, "caveats": ["The potential feels no long-range field, and it sets where the ions near the interface end up, and so the interface's dipole. Melting eight pairs again in r²SCAN moved their mean barriers by up to 0.7 eV, and the standard errors leave that out.", "A stack has a gap if r²SCAN gives it over 0.3 eV at its one k-point. The others are averaged in, and the mean is unsound if they are the majority.", "By our own rule, a cell is partly crystallised if its cations' strongest Bragg peak is over half a perfect crystal's. Glassy ones have 0.15 to 0.4 of it, and some lie between.", "The hybrid's gaps of these glasses can miss those of real films by about 2 eV either way. Silica's is 9.9 eV against a measured 8.9 (Afanas'ev and Stesmans, 2000)."], "this_stack": {"electron_barrier_ev": 1.879, "hole_barrier_ev": 3.037, "r2scan_gap_at_one_k_point_ev": 0.827}, "mean_of_all_stacks": {"electron_barrier_ev": 1.791, "hole_barrier_ev": 3.133, "percent_with_a_gap": 90.0}, "partly_crystallised": false, "strongest_bragg_peak_of_the_cations": 0.244, "mean_atom_of_the_channel_faces": {"bonds_to_insulator_anions": 2.062, "bonds_to_insulator_cations": 0.0, "bonds_along_the_face": 0.0, "share_with_under_four_bonds": 0.0}, "largest_force_left_ev_angstrom": 0.14, "quench_ps": 13.8, "structure_from_learned_potential": {"lattice_angstrom": [[11.361, 0.0, 0.0], [0.0, 11.361, 0.0], [0.0, 0.0, 32.493]], "sites_fractional": [["Ge", 0.9577, 0.9802, 0.4365], ["Ge", 0.2553, 0.2658, 0.4328], ["Ge", 0.0321, 0.5186, 0.4357], ["Ge", 0.2267, 0.741, 0.4389], ["Ge", 0.5185, 0.035, 0.4387], ["Ge", 0.7356, 0.2365, 0.4369], ["Ge", 0.4771, 0.4674, 0.4412], ["Ge", 0.7519, 0.7622, 0.439], ["Ge", 0.1277, 0.382, 0.3888], ["Ge", 0.3749, 0.1286, 0.3927], ["Ge", 0.1168, 0.8783, 0.3954], ["Ge", 0.3765, 0.6269, 0.399], ["Ge", 0.6227, 0.3747, 0.3945], ["Ge", 0.866, 0.1251, 0.3912], ["Ge", 0.621, 0.8818, 0.3957], ["Ge", 0.8732, 0.6233, 0.3976], ["Ge", 0.9991, 0.25, 0.3501], ["Ge", 0.2482, 0.9998, 0.3514], ["Ge", 0.9958, 0.7486, 0.3513], ["Ge", 0.2573, 0.5063, 0.3495], ["Ge", 0.5001, 0.2512, 0.3494], ["Ge", 0.7455, 0.9975, 0.3489], ["Ge", 0.4995, 0.7507, 0.3528], ["Ge", 0.7498, 0.5008, 0.352], ["Ge", 0.125, 0.125, 0.3059], ["Ge", 0.375, 0.375, 0.3059], ["Ge", 0.125, 0.625, 0.3059], ["Ge", 0.375, 0.875, 0.3059], ["Ge", 0.625, 0.125, 0.3059], ["Ge", 0.875, 0.375, 0.3059], ["Ge", 0.625, 0.625, 0.3059], ["Ge", 0.875, 0.875, 0.3059], ["Ge", 0.0, 0.0, 0.2622], ["Ge", 0.25, 0.25, 0.2622], ["Ge", 0.0, 0.5, 0.2622], ["Ge", 0.25, 0.75, 0.2622], ["Ge", 0.5, 0.0, 0.2622], ["Ge", 0.75, 0.25, 0.2622], ["Ge", 0.5, 0.5, 0.2622], ["Ge", 0.75, 0.75, 0.2622], ["Ge", 0.125, 0.375, 0.2185], ["Ge", 0.375, 0.125, 0.2185], ["Ge", 0.125, 0.875, 0.2185], ["Ge", 0.375, 0.625, 0.2185], ["Ge", 0.625, 0.375, 0.2185], ["Ge", 0.875, 0.125, 0.2185], ["Ge", 0.625, 0.875, 0.2185], ["Ge", 0.875, 0.625, 0.2185], ["Ge", 0.0, 0.25, 0.1748], ["Ge", 0.25, 0.0, 0.1748], ["Ge", 0.0, 0.75, 0.1748], ["Ge", 0.25, 0.5, 0.1748], ["Ge", 0.5, 0.25, 0.1748], ["Ge", 0.75, 0.0, 0.1748], ["Ge", 0.5, 0.75, 0.1748], ["Ge", 0.75, 0.5, 0.1748], ["Ge", 0.125, 0.125, 0.1311], ["Ge", 0.375, 0.375, 0.1311], ["Ge", 0.125, 0.625, 0.1311], ["Ge", 0.375, 0.875, 0.1311], ["Ge", 0.625, 0.125, 0.1311], ["Ge", 0.875, 0.375, 0.1311], ["Ge", 0.625, 0.625, 0.1311], ["Ge", 0.875, 0.875, 0.1311], ["Ge", 0.0037, 0.9977, 0.0859], ["Ge", 0.2481, 0.2493, 0.0855], ["Ge", 0.0038, 0.4988, 0.0853], ["Ge", 0.2473, 0.7526, 0.0882], ["Ge", 0.5064, 0.0019, 0.0843], ["Ge", 0.7441, 0.2544, 0.0882], ["Ge", 0.5015, 0.5027, 0.0877], ["Ge", 0.7581, 0.7485, 0.0823], ["Ge", 0.1196, 0.3687, 0.0393], ["Ge", 0.3798, 0.1326, 0.0413], ["Ge", 0.1145, 0.8556, 0.0413], ["Ge", 0.3771, 0.631, 0.046], ["Ge", 0.6166, 0.3738, 0.0436], ["Ge", 0.8769, 0.136, 0.0466], ["Ge", 0.6332, 0.8777, 0.0372], ["Ge", 0.8999, 0.6288, 0.0365], ["Ge", 0.97, 0.2609, 0.9925], ["Ge", 0.27, 0.9736, 0.0062], ["Ge", 0.053, 0.6949, 0.9726], ["Ge", 0.2561, 0.5009, 0.004], ["Ge", 0.4616, 0.2949, 0.9907], ["Ge", 0.7715, 0.0153, 0.9972], ["Ge", 0.4758, 0.7712, 0.9981], ["Ge", 0.7735, 0.4751, 0.0044], ["O", 0.1274, 0.0799, 0.8915], ["O", 0.1861, 0.3751, 0.7418], ["O", 0.9711, 0.4807, 0.5699], ["O", 0.2184, 0.2791, 0.9133], ["O", 0.6728, 0.7116, 0.4816], ["O", 0.9487, 0.0476, 0.4858], ["O", 0.9741, 0.6425, 0.9287], ["Ta", 0.1792, 0.1956, 0.5357], ["O", 0.9132, 0.7221, 0.8311], ["O", 0.8484, 0.3478, 0.7186], ["O", 0.4414, 0.4678, 0.5786], ["O", 0.44, 0.169, 0.9414], ["Ta", 0.8511, 0.9683, 0.5256], ["O", 0.6738, 0.7416, 0.684], ["O", 0.7778, 0.1271, 0.694], ["O", 0.2859, 0.1855, 0.6912], ["Ta", 0.1895, 0.2612, 0.7814], ["O", 0.8585, 0.6244, 0.6183], ["O", 0.5179, 0.7098, 0.9503], ["O", 0.0281, 0.1861, 0.6807], ["O", 0.9265, 0.1888, 0.8546], ["Ta", 0.3134, 0.0373, 0.7244], ["Ta", 0.3484, 0.9097, 0.5237], ["Zr", 0.6722, 0.6479, 0.6338], ["O", 0.3122, 0.5435, 0.6886], ["O", 0.157, 0.8035, 0.8072], ["Zr", 0.7577, 0.1573, 0.8334], ["O", 0.496, 0.6154, 0.6369], ["Zr", 0.4606, 0.2312, 0.6687], ["O", 0.6201, 0.8189, 0.5967], ["Ta", 0.0495, 0.6788, 0.7989], ["O", 0.9832, 0.9732, 0.7187], ["O", 0.4492, 0.9726, 0.5662], ["O", 0.1249, 0.6324, 0.455], ["O", 0.8596, 0.3653, 0.9776], ["O", 0.6898, 0.629, 0.5647], ["O", 0.2097, 0.0439, 0.9601], ["O", 0.0973, 0.8351, 0.9497], ["Ta", 0.7377, 0.3335, 0.6739], ["O", 0.8374, 0.7915, 0.5415], ["O", 0.4782, 0.1007, 0.7172], ["Ta", 0.3591, 0.5239, 0.6334], ["Zr", 0.0441, 0.5577, 0.6223], ["Ta", 0.5533, 0.6692, 0.8158], ["O", 0.857, 0.8695, 0.4594], ["O", 0.005, 0.3948, 0.9039], ["O", 0.8243, 0.2704, 0.6292], ["O", 0.7003, 0.5584, 0.9661], ["Ta", 0.0851, 0.823, 0.7011], ["O", 0.7843, 0.5582, 0.8901], ["Ta", 0.4724, 0.2108, 0.8313], ["Ta", 0.2892, 0.1386, 0.9158], ["O", 0.4794, 0.8895, 0.6648], ["Ta", 0.6539, 0.1141, 0.7372], ["O", 0.8487, 0.5406, 0.5094], ["O", 0.7799, 0.9895, 0.8341], ["O", 0.3462, 0.3547, 0.6429], ["O", 0.5675, 0.2527, 0.5527], ["O", 0.2223, 0.7452, 0.7185], ["Ta", 0.0297, 0.981, 0.9348], ["O", 0.0964, 0.4286, 0.6606], ["Ta", 0.9109, 0.376, 0.5194], ["O", 0.4718, 0.7801, 0.5261], ["O", 0.5766, 0.3348, 0.9533], ["O", 0.6429, 0.5361, 0.7992], ["O", 0.0858, 0.5859, 0.8494], ["O", 0.6564, 0.7862, 0.8275], ["Zr", 0.3084, 0.7536, 0.7804], ["O", 0.9067, 0.965, 0.9747], ["Ta", 0.6487, 0.6469, 0.9211], ["O", 0.3836, 0.9043, 0.7511], ["O", 0.8017, 0.1247, 0.7687], ["O", 0.0618, 0.8586, 0.6412], ["Zr", 0.1666, 0.2651, 0.6531], ["O", 0.2052, 0.9546, 0.6945], ["Ta", 0.0516, 0.2413, 0.8852], ["O", 0.997, 0.1781, 0.9446], ["O", 0.9416, 0.9287, 0.8925], ["Zr", 0.7023, 0.4455, 0.8472], ["Zr", 0.1586, 0.5516, 0.7184], ["Ta", 0.4624, 0.368, 0.5365], ["O", 0.0323, 0.6977, 0.572], ["O", 0.7552, 0.3215, 0.8033], ["O", 0.2483, 0.8401, 0.57], ["O", 0.3559, 0.2709, 0.7953], ["O", 0.6272, 0.1366, 0.4576], ["O", 0.0218, 0.2552, 0.5343], ["Zr", 0.8102, 0.8398, 0.859], ["Zr", 0.5501, 0.8216, 0.7152], ["O", 0.0045, 0.7587, 0.7472], ["O", 0.3668, 0.3602, 0.4538], ["O", 0.1792, 0.6002, 0.9705], ["O", 0.1292, 0.2967, 0.834], ["O", 0.4399, 0.103, 0.6323], ["O", 0.2626, 0.8151, 0.4842], ["Ta", 0.632, 0.7778, 0.5359], ["O", 0.2217, 0.5814, 0.6091], ["O", 0.2203, 0.0991, 0.7669], ["O", 0.2081, 0.6032, 0.7762], ["O", 0.3591, 0.1215, 0.8631], ["O", 0.524, 0.4677, 0.4939], ["O", 0.9963, 0.9491, 0.5586], ["O", 0.1711, 0.2089, 0.5961], ["O", 0.7795, 0.3397, 0.5551], ["O", 0.0128, 0.2273, 0.7655], ["O", 0.0585, 0.6569, 0.6763], ["Ta", 0.6269, 0.2066, 0.9212], ["O", 0.5722, 0.5864, 0.8729], ["O", 0.8184, 0.3, 0.4761], ["O", 0.5846, 0.1518, 0.7927], ["O", 0.6837, 0.9304, 0.5185], ["O", 0.7269, 0.7866, 0.9118], ["O", 0.7381, 0.2853, 0.8891], ["O", 0.3766, 0.8824, 0.9813], ["O", 0.5348, 0.3441, 0.8529], ["Ta", 0.5322, 0.9665, 0.6154], ["O", 0.6095, 0.2721, 0.7101], ["Zr", 0.9102, 0.3805, 0.7759], ["O", 0.7058, 0.1021, 0.9557], ["Ta", 0.7125, 0.2179, 0.5874], ["Ta", 0.0929, 0.8441, 0.5858], ["O", 0.4347, 0.9904, 0.4812], ["O", 0.6479, 0.9512, 0.7371], ["O", 0.8868, 0.466, 0.8329], ["Ta", 0.9314, 0.1244, 0.7216], ["O", 0.0003, 0.5298, 0.7631], ["O", 0.184, 0.207, 0.4751], ["O", 0.7061, 0.4871, 0.6623], ["O", 0.3139, 0.2968, 0.5355], ["O", 0.2316, 0.0402, 0.5312], ["O", 0.664, 0.0623, 0.6122], ["O", 0.8065, 0.1019, 0.5538], ["O", 0.3551, 0.4031, 0.9771], ["O", 0.5914, 0.1222, 0.8709], ["Ta", 0.8629, 0.6294, 0.5573], ["O", 0.4961, 0.7024, 0.7594], ["Ta", 0.9593, 0.5408, 0.8824], ["O", 0.6057, 0.2845, 0.6323], ["O", 0.0243, 0.4277, 0.4782], ["O", 0.3974, 0.709, 0.8309]]}, "structure_after_r2scan": {"lattice_angstrom": [[11.361, 0.0, 0.0], [0.0, 11.361, 0.0], [0.0, 0.0, 32.493]], "sites_fractional": [["Ge", 0.9584, 0.9749, 0.4367], ["Ge", 0.2569, 0.262, 0.435], ["Ge", 0.0267, 0.5125, 0.4353], ["Ge", 0.2199, 0.7294, 0.4367], ["Ge", 0.5147, 0.0269, 0.438], ["Ge", 0.7288, 0.2267, 0.4352], ["Ge", 0.4763, 0.4624, 0.4423], ["Ge", 0.7499, 0.7586, 0.4373], ["Ge", 0.1297, 0.3787, 0.3902], ["Ge", 0.3734, 0.1263, 0.3933], ["Ge", 0.1158, 0.8733, 0.3953], ["Ge", 0.374, 0.6199, 0.3994], ["Ge", 0.6193, 0.3711, 0.3949], ["Ge", 0.8669, 0.1203, 0.3917], ["Ge", 0.6192, 0.8778, 0.395], ["Ge", 0.8708, 0.6192, 0.3974], ["Ge", 0.9993, 0.2481, 0.3501], ["Ge", 0.2462, 0.9983, 0.351], ["Ge", 0.9936, 0.7463, 0.3508], ["Ge", 0.2556, 0.503, 0.3489], ["Ge", 0.4976, 0.2491, 0.349], ["Ge", 0.7449, 0.9959, 0.3484], ["Ge", 0.497, 0.747, 0.3521], ["Ge", 0.7469, 0.4982, 0.3513], ["Ge", 0.125, 0.125, 0.3059], ["Ge", 0.375, 0.375, 0.3059], ["Ge", 0.125, 0.625, 0.3059], ["Ge", 0.375, 0.875, 0.3059], ["Ge", 0.625, 0.125, 0.3059], ["Ge", 0.875, 0.375, 0.3059], ["Ge", 0.625, 0.625, 0.3059], ["Ge", 0.875, 0.875, 0.3059], ["Ge", 0.0, 0.0, 0.2622], ["Ge", 0.25, 0.25, 0.2622], ["Ge", 0.0, 0.5, 0.2622], ["Ge", 0.25, 0.75, 0.2622], ["Ge", 0.5, 0.0, 0.2622], ["Ge", 0.75, 0.25, 0.2622], ["Ge", 0.5, 0.5, 0.2622], ["Ge", 0.75, 0.75, 0.2622], ["Ge", 0.125, 0.375, 0.2185], ["Ge", 0.375, 0.125, 0.2185], ["Ge", 0.125, 0.875, 0.2185], ["Ge", 0.375, 0.625, 0.2185], ["Ge", 0.625, 0.375, 0.2185], ["Ge", 0.875, 0.125, 0.2185], ["Ge", 0.625, 0.875, 0.2185], ["Ge", 0.875, 0.625, 0.2185], ["Ge", 0.0, 0.25, 0.1748], ["Ge", 0.25, 0.0, 0.1748], ["Ge", 0.0, 0.75, 0.1748], ["Ge", 0.25, 0.5, 0.1748], ["Ge", 0.5, 0.25, 0.1748], ["Ge", 0.75, 0.0, 0.1748], ["Ge", 0.5, 0.75, 0.1748], ["Ge", 0.75, 0.5, 0.1748], ["Ge", 0.125, 0.125, 0.1311], ["Ge", 0.375, 0.375, 0.1311], ["Ge", 0.125, 0.625, 0.1311], ["Ge", 0.375, 0.875, 0.1311], ["Ge", 0.625, 0.125, 0.1311], ["Ge", 0.875, 0.375, 0.1311], ["Ge", 0.625, 0.625, 0.1311], ["Ge", 0.875, 0.875, 0.1311], ["Ge", 0.0037, 0.9966, 0.0863], ["Ge", 0.2503, 0.245, 0.0855], ["Ge", 0.0043, 0.4964, 0.0854], ["Ge", 0.2458, 0.755, 0.0889], ["Ge", 0.5058, 0.0016, 0.0841], ["Ge", 0.7464, 0.2511, 0.0889], ["Ge", 0.4998, 0.5055, 0.0896], ["Ge", 0.7598, 0.7458, 0.0828], ["Ge", 0.1181, 0.3614, 0.04], ["Ge", 0.3799, 0.1309, 0.0389], ["Ge", 0.1121, 0.8549, 0.0411], ["Ge", 0.3729, 0.6296, 0.0477], ["Ge", 0.6227, 0.3807, 0.0476], ["Ge", 0.8724, 0.1285, 0.0459], ["Ge", 0.6311, 0.8699, 0.0383], ["Ge", 0.8993, 0.6235, 0.0357], ["Ge", 0.9664, 0.253, 0.9934], ["Ge", 0.2685, 0.9678, 0.0066], ["Ge", 0.0455, 0.6788, 0.9737], ["Ge", 0.2536, 0.497, 0.0074], ["Ge", 0.4715, 0.3065, 0.0007], ["Ge", 0.7654, 0.0032, 0.9985], ["Ge", 0.4745, 0.7631, 0.9997], ["Ge", 0.7752, 0.4704, 0.0055], ["O", 0.1127, 0.0596, 0.8911], ["O", 0.1731, 0.3496, 0.7397], ["O", 0.9622, 0.466, 0.5685], ["O", 0.2148, 0.2551, 0.9124], ["O", 0.6674, 0.7024, 0.4785], ["O", 0.9547, 0.035, 0.4872], ["O", 0.9733, 0.6224, 0.9288], ["Ta", 0.1687, 0.1765, 0.5342], ["O", 0.9173, 0.6886, 0.837], ["O", 0.8304, 0.3322, 0.7191], ["O", 0.4183, 0.4511, 0.5738], ["O", 0.4348, 0.1232, 0.9329], ["Ta", 0.847, 0.9555, 0.5243], ["O", 0.6647, 0.7201, 0.6814], ["O", 0.7688, 0.1094, 0.6934], ["O", 0.2738, 0.1601, 0.6885], ["Ta", 0.1782, 0.2388, 0.7805], ["O", 0.8484, 0.6068, 0.6168], ["O", 0.5143, 0.7002, 0.9519], ["O", 0.017, 0.1644, 0.6816], ["O", 0.9101, 0.1709, 0.8592], ["Ta", 0.3019, 0.0154, 0.723], ["Ta", 0.341, 0.8955, 0.5213], ["Zr", 0.6618, 0.6272, 0.6309], ["O", 0.3014, 0.519, 0.6865], ["O", 0.1565, 0.7737, 0.8088], ["Zr", 0.7441, 0.132, 0.8342], ["O", 0.4863, 0.5883, 0.635], ["Zr", 0.449, 0.2114, 0.6672], ["O", 0.6106, 0.7998, 0.5951], ["Ta", 0.0492, 0.6484, 0.7997], ["O", 0.9703, 0.948, 0.7187], ["O", 0.4399, 0.9569, 0.5652], ["O", 0.1166, 0.6264, 0.4555], ["O", 0.8557, 0.3572, 0.9792], ["O", 0.6825, 0.6137, 0.5625], ["O", 0.2034, 0.0228, 0.9587], ["O", 0.0896, 0.8185, 0.9514], ["Ta", 0.7267, 0.3133, 0.6723], ["O", 0.83, 0.777, 0.5393], ["O", 0.4658, 0.0809, 0.7163], ["Ta", 0.347, 0.501, 0.6303], ["Zr", 0.0323, 0.5389, 0.621], ["Ta", 0.55, 0.6423, 0.8147], ["O", 0.8512, 0.8678, 0.4595], ["O", 0.997, 0.379, 0.9036], ["O", 0.813, 0.2506, 0.6275], ["O", 0.6895, 0.5443, 0.9682], ["Ta", 0.0742, 0.7973, 0.7015], ["O", 0.7752, 0.5344, 0.8928], ["Ta", 0.4586, 0.1872, 0.8292], ["Ta", 0.2793, 0.111, 0.912], ["O", 0.4725, 0.8698, 0.6629], ["Ta", 0.6422, 0.0947, 0.736], ["O", 0.8429, 0.5289, 0.5073], ["O", 0.7776, 0.9645, 0.8348], ["O", 0.3324, 0.3326, 0.6404], ["O", 0.5572, 0.2465, 0.5496], ["O", 0.2125, 0.7209, 0.7181], ["Ta", 0.0231, 0.9628, 0.9356], ["O", 0.0845, 0.407, 0.6581], ["Ta", 0.9037, 0.3632, 0.5173], ["O", 0.4658, 0.7665, 0.5238], ["O", 0.5629, 0.3009, 0.956], ["O", 0.6266, 0.5016, 0.8013], ["O", 0.0847, 0.5502, 0.8483], ["O", 0.6615, 0.7525, 0.826], ["Zr", 0.3043, 0.7287, 0.7794], ["O", 0.8989, 0.9537, 0.9749], ["Ta", 0.6405, 0.6299, 0.9219], ["O", 0.3731, 0.8817, 0.7497], ["O", 0.7888, 0.1018, 0.7684], ["O", 0.0574, 0.8329, 0.6409], ["Zr", 0.1525, 0.241, 0.6513], ["O", 0.1914, 0.9299, 0.6953], ["Ta", 0.0412, 0.2253, 0.8859], ["O", 0.9945, 0.168, 0.9465], ["O", 0.9359, 0.9038, 0.894], ["Zr", 0.6909, 0.4173, 0.8516], ["Zr", 0.1505, 0.5261, 0.7167], ["Ta", 0.448, 0.3544, 0.5309], ["O", 0.0229, 0.6828, 0.571], ["O", 0.7448, 0.2961, 0.806], ["O", 0.24, 0.8243, 0.5679], ["O", 0.3435, 0.2519, 0.7924], ["O", 0.6222, 0.1284, 0.4574], ["O", 0.014, 0.245, 0.5331], ["Zr", 0.8087, 0.8151, 0.8595], ["Zr", 0.5428, 0.8002, 0.7129], ["O", 0.9988, 0.735, 0.7496], ["O", 0.3701, 0.3502, 0.4617], ["O", 0.1761, 0.5916, 0.9728], ["O", 0.1173, 0.2709, 0.8335], ["O", 0.4323, 0.0818, 0.6318], ["O", 0.2581, 0.8014, 0.4823], ["Ta", 0.626, 0.764, 0.5332], ["O", 0.2095, 0.5664, 0.6087], ["O", 0.2073, 0.0772, 0.7653], ["O", 0.2039, 0.5773, 0.7749], ["O", 0.3395, 0.0963, 0.8572], ["O", 0.5263, 0.4658, 0.4941], ["O", 0.9831, 0.934, 0.5606], ["O", 0.155, 0.181, 0.5952], ["O", 0.7715, 0.3288, 0.5541], ["O", 0.9972, 0.2063, 0.7657], ["O", 0.0445, 0.6321, 0.6774], ["Ta", 0.6016, 0.1712, 0.9222], ["O", 0.5638, 0.5658, 0.8747], ["O", 0.8121, 0.2866, 0.4753], ["O", 0.5736, 0.132, 0.7906], ["O", 0.677, 0.9172, 0.5184], ["O", 0.7221, 0.7676, 0.9118], ["O", 0.7122, 0.2607, 0.8897], ["O", 0.3759, 0.8743, 0.9835], ["O", 0.5135, 0.3193, 0.8532], ["Ta", 0.5258, 0.9482, 0.6131], ["O", 0.5974, 0.251, 0.7084], ["Zr", 0.8943, 0.3592, 0.7762], ["O", 0.6892, 0.0715, 0.9557], ["Ta", 0.7017, 0.2055, 0.5842], ["Ta", 0.0859, 0.8278, 0.5852], ["O", 0.4293, 0.9803, 0.4803], ["O", 0.6382, 0.9313, 0.7344], ["O", 0.8722, 0.4452, 0.8337], ["Ta", 0.92, 0.1003, 0.722], ["O", 0.9935, 0.5043, 0.7646], ["O", 0.1759, 0.1945, 0.4737], ["O", 0.6966, 0.467, 0.6602], ["O", 0.303, 0.272, 0.5367], ["O", 0.2209, 0.0211, 0.5284], ["O", 0.655, 0.0462, 0.6085], ["O", 0.7977, 0.0913, 0.5506], ["O", 0.3633, 0.4072, 0.9823], ["O", 0.5791, 0.0965, 0.8676], ["Ta", 0.8548, 0.6158, 0.5555], ["O", 0.4938, 0.6808, 0.7586], ["Ta", 0.9513, 0.526, 0.8813], ["O", 0.5949, 0.2654, 0.6306], ["O", 0.0192, 0.4173, 0.4771], ["O", 0.394, 0.6838, 0.8296]]}, "definitions": "The barrier for holes is the channel's valence edge less the insulator's, and that for electrons is the insulator's conduction edge less the channel's. By our own rule, the glass's valence edge passes over one filled level for every 20 anions, which in oxides usually puts it 0.2 to 0.7 eV under the highest, and with nitrogen can put it further. Its conduction edge passes over up to as many empty levels that are spread over fewer than ten atoms.", "run_times": ["r²SCAN and HSE06 on the channel's crystal in our DFT code (8 atoms): 44 s on 16 vCPUs (Intel Xeon).", "melt, quench and vibrations of the glass with PET-MAD, 6 runs (97 atoms): 1,960 to 2,048 s each on 4 vCPUs (AMD EPYC).", "r²SCAN relaxation of the glass in our DFT code, 6 runs (97 atoms): 258 to 1,275 s each on 16 vCPUs (AMD EPYC, Intel Xeon).", "levels of the glass in our DFT code, once with HSE06 and twice with dielectric-dependent PBE0, 6 runs (97 atoms): 197 to 772 s each on 16 vCPUs (AMD EPYC, Intel Xeon).", "melt and quench of the insulator on the channel with PET-MAD, 10 runs (228 atoms): 1,030 to 2,503 s each on 16 vCPUs (AMD EPYC).", "r²SCAN relaxation of the stack in our DFT code, 10 runs (228 atoms): 184 to 448 s each on 16 vCPUs (AMD EPYC, Intel Xeon)."]}